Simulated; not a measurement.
{"material": "amorphous Sn₅₈In₂₄Ga₁₈ oxide", "nominal_atomic_percent": {"Ga": 6.45, "In": 8.6, "O": 64.16, "Sn": 20.79}, "how_its_cells_were_made": "The learned potential PET-MAD-S 1.6 cooled 6 melts of about 101 atoms (starting temperature 3400 to 4200 K) at 74 to 93 K/ps, with its pressure corrected to DFT's, to 45% of their starting temperature, and then to 300 K in a few ps. VASP, in r²SCAN+rVV10 without spin, then relaxed each glass's atoms and volume at 0 K. Springs kept the hot anions from pairing. So fast a quench leaves more disorder than a real glass has, and the composition may really crystallise or unmix.", "cell": "Number 3 of 6. One cell's values scatter about the glass's.", "atoms_in_the_cell": {"Ga": 7, "In": 9, "O": 66, "Sn": 21}, "structure": {"method": "A learned potential's quench, last relaxed in r²SCAN+rVV10 by our DFT code.", "cubic_cell_side_angstrom": 10.939, "positions_angstrom": {"Ga": [[9.06, 0.59, 1.13], [7.84, 2.25, 3.41], [7.62, 8.08, 5.59], [4.15, 9.02, 0.31], [0.88, 1.67, 10.48], [10.83, 3.9, 9.16], [6.3, 7.89, 8.72]], "In": [[10.2, 0.8, 7.38], [4.8, 2.52, 4.03], [5.67, 6.01, 0.13], [6.14, 3.2, 7.66], [1.65, 9.5, 8.68], [7.08, 5.67, 3.27], [3.93, 3.07, 0.26], [0.78, 6.49, 7.42], [9.44, 6.1, 0.67]], "O": [[4.14, 10.17, 4.72], [0.45, 9.38, 10.52], [10.14, 9.86, 2.1], [8.99, 6.86, 2.76], [2.11, 3.21, 7.13], [1.44, 5.55, 3.12], [3.39, 9.94, 9.86], [10.87, 1.15, 0.95], [3.46, 4.14, 4.35], [6.68, 8.01, 2.82], [1.19, 2.49, 3.18], [0.21, 4.44, 5.04], [0.53, 6.69, 0.68], [5.01, 4.9, 7.16], [1.39, 5.03, 9.04], [3.8, 7.29, 4.31], [10.76, 2.19, 6.02], [8.15, 0.41, 7.3], [0.7, 3.49, 10.92], [10.07, 4.64, 2.2], [7.41, 2.36, 9.21], [5.12, 5.92, 2.19], [5.61, 0.54, 10.55], [8.98, 0.1, 10.21], [2.83, 4.56, 1.28], [6.59, 3.63, 3.41], [0.55, 10.81, 4.82], [4.51, 1.97, 1.96], [1.83, 10.31, 2.29], [2.52, 0.23, 7.64], [4.96, 8.04, 7.49], [1.93, 7.52, 8.84], [10.55, 9.82, 8.01], [10.61, 7.02, 5.73], [9.97, 7.12, 8.98], [7.67, 2.01, 1.23], [5.63, 0.28, 7.89], [6.94, 6.19, 9.32], [5.5, 2.09, 6.0], [6.54, 9.58, 5.27], [7.51, 9.24, 9.12], [8.16, 2.14, 5.27], [6.4, 0.92, 3.65], [8.98, 8.92, 4.58], [2.7, 1.55, 10.42], [4.76, 9.77, 1.93], [8.85, 8.1, 0.45], [4.33, 2.77, 8.8], [10.85, 2.04, 8.95], [9.37, 1.27, 2.97], [3.8, 5.46, 9.86], [7.58, 10.4, 1.58], [5.39, 7.96, 10.47], [2.81, 7.82, 0.91], [7.55, 5.25, 1.08], [9.19, 4.54, 10.0], [2.71, 5.95, 6.68], [6.27, 6.82, 5.04], [7.84, 4.26, 7.16], [7.86, 7.46, 7.23], [5.7, 3.93, 10.78], [8.73, 5.14, 4.64], [0.52, 7.89, 3.35], [2.89, 1.55, 4.91], [10.25, 4.8, 7.54], [1.67, 8.95, 6.27]], "Sn": [[8.55, 5.85, 8.2], [9.36, 3.7, 5.88], [1.69, 3.12, 5.22], [3.4, 5.68, 3.06], [7.6, 3.52, 10.88], [7.21, 0.3, 9.19], [6.76, 0.56, 5.82], [8.47, 8.78, 2.4], [0.94, 3.98, 1.87], [0.92, 8.72, 1.47], [4.0, 0.73, 9.0], [3.24, 4.47, 8.08], [2.54, 10.69, 5.66], [10.47, 5.98, 3.87], [9.51, 9.02, 9.69], [0.38, 0.63, 2.89], [0.04, 8.85, 5.04], [5.87, 0.53, 1.64], [2.13, 6.39, 10.46], [4.56, 6.63, 6.21], [5.15, 8.81, 3.78]]}}, "density": {"method": "The volume that VASP's r²SCAN+rVV10 gave after the learned potential's quench.", "known_error": "It was 4% from the measured density (root mean square) in 45 oxide glasses and dense films.", "g_per_cm3": 6.43}, "thermal_conductivity": {"method": "Calculated by the harmonic theory of Allen and Feldman, in r²SCAN+rVV10 without spin, by our plane-wave PAW DFT code. That relaxed the cell's atoms again at its volume, to 0.003 eV/Å, and found its force constants by perturbation theory, at 500 eV and Γ. They were interpolated to 4×4×4 wavevectors, with the long-ranged forces of the Born charges. A mode's diffusivity sums its couplings to the others by the heat flux, and we gave that sum's delta function a Gaussian's standard deviation of 1 meV, which is four spacings of the lower half of the modes. The modes have Bose–Einstein statistics, and the structure is frozen at every temperature. Anharmonicity, the long free paths of sound waves, any electrons' heat and a film's interfaces are left out.", "known_error": "It usually reads low, and it failed its check on films. For about 55 bulk oxide glasses at room temperature, it gave a median 0.8 of the measured value, and 0.65 to 1.1 for eight in ten. About a quarter of those were measured as diffusivities, which we multiplied by our own heat capacities. For 19 oxide and nitride films the median was 0.8 too, but that range was 0.5 to 1.6, and it predicted the changes between one laboratory's films no better than assuming none. In–Zn and In–Ga–Zn oxides read 0.45 to 0.75, and no oxide of Hf or Zr could be checked. Other temperatures are nearly unchecked, and the cold values can be much lower still, as Si₃N₄'s was at 100 K.", "cautions": ["Some of these results are doubtful; see the notes after them."], "at_300_k_w_per_m_k": 0.842, "along_x_y_and_z_at_300_k_w_per_m_k": [0.804, 0.898, 0.824], "by_temperature_w_per_m_k": {"100 K": 0.475, "150 K": 0.623, "200 K": 0.723, "250 K": 0.793, "300 K": 0.842, "400 K": 0.902, "500 K": 0.934, "600 K": 0.954}, "notes_on_the_results": {"cautions": ["In this cell, some interpolated modes away from Γ are imaginary, and are left out."]}}, "dielectric_response": {"method": "Perturbation theory in r²SCAN+rVV10 by our DFT code, on a shifted 2×2×2 mesh, with the ions' part from the harmonic modes at Γ. One soft mode can dominate that part in a cell.", "known_error": "These weren't themselves checked against measurements. In 356 oxide cells both constants were a median 2% above those of a method in VASP, whose static constant erred by about 25% against measured oxides. That one was 1.6 to 1.8 times too high for five of nine films with much La or Zr, and only 0.4 to 0.6 of the four highest measured constants, those of Nb₂O₅, SrTa₂O₆, LaLuO₃ and a bismuth borate.", "electronic_dielectric_constant": 4.26, "static_dielectric_constant": 21.2, "mean_born_charges_e": {"Ga": 3.05, "In": 3.39, "O": -2.08, "Sn": 4.05}}, "run_times": ["r²SCAN+rVV10 relaxation, perturbation theory with a field and Allen–Feldman sums in our DFT code (103 atoms): 700 s on 16 vCPUs (AMD EPYC)."]}